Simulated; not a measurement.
{"formula": "CuInZrS3", "space_group": "Cmcm", "property": "Seebeck coefficient against doping and temperature", "of": {"carriers": "holes"}, "method": {"name": "Boltzmann equation at a constant relaxation time, on HSE06's bands with spin–orbit coupling, as our own script fitted them to its levels and r²SCAN's", "program": "The DFT code and BoltzTraP2 26.3.1", "known_error": "In our tests on 16 doped crystals with gaps under 1 eV in r²SCAN, it missed 66 measured coefficients by 20 μV/K in the median, and nine in ten by under 70. Our checks add no k-points between the lines that a note describes, so a value can occasionally be off by several times what they show, above all where many bands cross near an edge, as in a supercell."}, "notes": ["Each mass is that of one parabolic band with as many holes and the same conductivity or Seebeck coefficient. Those are of the holes alone, and count the undoped crystal's own among them.", "The values without an axis are for grains of all orientations side by side.", "While one sign of carrier conducts, the coefficient depends on how the relaxation time changes with energy, and not on its length. The second set of values has scattering in proportion to the density of states, which in doped crystals missed measurements by more, nearly always falling short, and sometimes had the wrong sign.", "The highest power factor is sought among the dopings of 10¹⁷ to 10²¹ per cm³ that give the coefficient the carriers' own sign, and leave the Fermi level within 0.5 eV of the gap.", "Doping only moves the Fermi level in the static crystal's bands, which is crude at 10²¹ per cm³. Phonon drag and polarons are left out, and whether the crystal can be so doped or so heated isn't calculated.", "The remaining notes are on the crystal's structure and ground state.", "r²SCAN puts Cu's and Ag's filled d levels too high, so such a compound's gap is typically 0.6 to 1.1 eV too narrow, and can close."], "caution": "Some of these results are doubtful; see the notes after them.", "structure": {"cell": {"a": 3.707, "b": 13.98, "c": 9.779}, "sites": [["Cu", "4c", 0, 0.4616, 0.25], ["In", "4c", 0, 0.74, 0.25], ["Zr", "4a", 0, 0, 0], ["S", "4c", 0, 0.0631, 0.25], ["S", "8f", 0, 0.3756, 0.0522]], "relaxed_in": "r²SCAN", "starting_structure": "a calculated one from the Alexandria database"}, "values": {"net_doping_per_cm3": [1e+18, 1e+19, 1e+20, 1e+21], "seebeck_coefficient_microvolt_per_K": {"300 K": [489, 293, 118, 22], "600 K": [579, 382, 194, 51], "900 K": [609, 435, 242, 85]}, "seebeck_coefficient_with_scattering_by_density_of_states_microvolt_per_K": {"300 K": [448, 252, 82, -12], "600 K": [529, 332, 146, -1], "900 K": [567, 378, 186, 21]}, "seebeck_coefficient_by_axis_microvolt_per_K": {"a": {"300 K": [521, 322, 136, 37], "600 K": [607, 409, 217, 84], "900 K": [562, 468, 276, 127]}, "b": {"300 K": [501, 304, 126, 10], "600 K": [589, 391, 201, 25], "900 K": [628, 434, 238, 50]}, "c": {"300 K": [473, 277, 105, 27], "600 K": [561, 364, 178, 57], "900 K": [613, 420, 229, 88]}}, "conductivity_over_relaxation_time_1e18_per_ohm_m_s": {"300 K": [0.05, 0.51, 5.0, 41], "600 K": [0.049, 0.49, 4.8, 37], "900 K": [0.047, 0.46, 4.5, 34]}, "conductivity_over_relaxation_time_by_axis_1e18_per_ohm_m_s": {"a": {"300 K": [0.02, 0.2, 2.4, 28], "600 K": [0.024, 0.24, 2.6, 28], "900 K": [0.028, 0.26, 2.7, 28]}, "b": {"300 K": [0.053, 0.54, 5.7, 53], "600 K": [0.056, 0.56, 5.7, 44], "900 K": [0.055, 0.54, 5.3, 37]}, "c": {"300 K": [0.078, 0.77, 6.8, 42], "600 K": [0.066, 0.65, 6.1, 40], "900 K": [0.058, 0.57, 5.4, 38]}}, "undoped_seebeck_coefficient_microvolt_per_K": {"600 K": 166, "900 K": 112}, "undoped_seebeck_coefficient_with_scattering_by_density_of_states_microvolt_per_K": {"600 K": 642, "900 K": 440}, "undoped_seebeck_coefficient_by_axis_microvolt_per_K": {"a": {"600 K": -720, "900 K": -488}, "b": {"600 K": 982, "900 K": 704}, "c": {"600 K": 859, "900 K": 634}}, "undoped_conductivity_over_relaxation_time_1e18_per_ohm_m_s": {"600 K": 0.00015, "900 K": 0.011}, "undoped_conductivity_over_relaxation_time_by_axis_1e18_per_ohm_m_s": {"a": {"600 K": 0.00021, "900 K": 0.016}, "b": {"600 K": 0.00011, "900 K": 0.0081}, "c": {"600 K": 0.00013, "900 K": 0.0089}}, "undoped_carriers_of_each_sign_per_cm3": {"600 K": 1800000000000000.0, "900 K": 1.4e+17}, "fermi_level_below_the_valence_band_top_eV": {"300 K": [-0.08, -0.02, 0.07, 0.33], "600 K": [-0.22, -0.1, 0.04, 0.32], "900 K": [-0.38, -0.2, -0.01, 0.29]}, "conductivity_mass_in_electron_masses": {"300 K": [0.56, 0.56, 0.57, 0.69], "600 K": [0.58, 0.58, 0.59, 0.76], "900 K": [0.62, 0.62, 0.63, 0.82]}, "seebeck_mass_in_electron_masses": {"300 K": [0.96, 0.96, 0.95, 0.73], "600 K": [0.97, 0.97, 0.98, 0.87], "900 K": [0.98, 0.98, 0.98, 0.99]}, "highest_power_factor_over_relaxation_time_1e10_W_per_m_K2_s": {"300 K": 7.0, "600 K": 20, "900 K": 32}, "doping_at_that_power_factor_per_cm3": {"300 K": 8e+19, "600 K": 2e+20, "900 K": 3e+20}, "seebeck_coefficient_at_that_power_factor_microvolt_per_K": {"300 K": 135, "600 K": 137, "900 K": 155}, "gap_of_these_bands_eV": 1.14}, "ground_state": {"method": "r²SCAN", "program": "dft", "energy_above_hull_meV_per_atom": 25, "magnetic_order": "none"}, "notes_on_the_results": {"notes": ["The bands are r²SCAN's, corrected by a fit to HSE06's own levels at 39 k-points. Near the edges the fit misses a point that is left out of it by about 7 meV, on average.", "The bands have a gap of 1.14 eV, against a gap of 0.69 eV in r²SCAN with spin–orbit coupling.", "Within 0.3 eV of their top, the valence bands have maxima at the zone-boundary point k = (0, 1, 0) (one valley) and at Γ (one valley, 0.01 eV lower). Here k is in the reciprocal axes of the conventional cell. Valleys with a barrier of under 15 meV between them count as one. Where two bands cross, the interpolation can make the crossing look like a valley.", "The sums count the calculated bands' states within 1.2 eV of the band edges, with BoltzTraP2's limit on the Fermi function's argument (fd._FD_XMAX) set to 60. For the second set, our script finds the mean squared velocity at each energy in bins of 0.005 meV, on up to eight randomly shifted k-meshes.", "BoltzTraP2 interpolated the bands from 990 k-points that symmetry leaves distinct, and misses further points near the edges by about 2 meV. The crystal's lattice planes lie up to 9.8 Å apart, so each k-point near a band edge was put on a line of 16 across the zone, at right angles to those planes. As a check, the sums were repeated with lines of half as many, and with a Fourier series that is smoother from one line to the next, each time with other random shifts. That changes the given tables of Seebeck coefficients and conductivities by 4% or less, with a coefficient's size taken as at least 86 μV/K and at most 500.", "The undoped crystal's own electrons and holes change the coefficient by 10 μV/K or more up to 10¹⁸ per cm³ at 900 K, and the second set's often at heavier doping and lower temperature too. Those values hang on the gap, and on giving electrons and holes the same relaxation time.", "The undoped values hang on the gap, and the coefficient above all on the assumption that electrons and holes have the same relaxation time. At 600 K they hold only for a perfect crystal, since a real one's defects can outnumber so few carriers. At 300 K so few carriers cross the gap that they aren't given."]}, "run_times": {"this_property": ["r²SCAN+SOC single point with band energies, 8 runs (12 atoms, 96 k-points): from 12 s (bands at 16 k-points) to 44 s (bands at 89 k-points) on 16 vCPUs (AMD EPYC), summing to 3.0 min.", "Gaussian-process model of a hybrid's correction to the bands, 3 runs: 1 to 2 s each on 4 vCPUs (AMD EPYC), summing to 4 s.", "HSE06+SOC single point with band energies, 2 runs (12 atoms, 20 k-points, light settings): 87 s (bands at 12 k-points) and 2.0 min (bands at 18 k-points) on 16 vCPUs (AMD EPYC).", "r²SCAN+SOC single point with band energies, 6 runs (12 atoms, 96 k-points): from 47 s (bands at 118 k-points) to 5.9 min (bands at 117 k-points) on 16 vCPUs (Intel Xeon), summing to 16 min.", "BoltzTraP2, band interpolation and Boltzmann transport, 3 runs (12 atoms, 9 bands): from 19 s to 35 s (both of those: 990 irreducible k-points) on 4 vCPUs (AMD EPYC), summing to 78 s.", "BoltzTraP2, band interpolation and search for valleys (12 atoms, 9 bands, 292 irreducible k-points): 8 s on 4 vCPUs (AMD EPYC).", "Together these used 6.1 vCPU-hours."]}}